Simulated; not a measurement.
{"formula": "Ca3Cr2Si3O12", "space_group": "Ia-3d", "property": "relaxed structure and ground state", "method": {"name": "SCAN", "program": "VASP 6.6.1", "in_general": "The crystal is relaxed with density functional theory in VASP, a plane-wave PAW code, using SCAN, a meta-GGA functional, with spin. DFT starts from a learned potential's guess (PET-MAD or PET-OMat) where that lies near the starting structure, and from the starting structure too where the guess goes far. A few collinear magnetic orders are tried wherever a moment survives, and the relaxation keeps the starting symmetry unless such an order lowers it. All this is at 0 K, for perfectly ordered crystals, without zero-point energy, spin–orbit coupling, a Hubbard U or long-range dispersion forces. VASP gives the energies, forces and stresses, and our own optimiser moves the atoms and the cell, with the stress corrected for the finite cutoff."}, "structure": {"cell": {"a": 11.976}, "sites": [["Ca", "24c", 0.125, 0, 0.25], ["Cr", "16a", 0, 0, 0], ["Si", "24d", 0.375, 0, 0.25], ["O", "96h", 0.0392, 0.0478, 0.6544]], "relaxed_in": "SCAN", "starting_structure": "a measured one from the Crystallography Open Database", "before_relaxation": {"space_group": "Ia-3d", "cell": {"a": 11.997}, "sites": [["Ca", "24c", 0.125, 0, 0.25], ["Cr", "16a", 0, 0, 0], ["Si", "24d", 0.375, 0, 0.25], ["O", "96h", 0.0392, 0.0477, 0.6543]]}}, "values": {"volume_Å3_per_atom": 10.73, "density_g_per_cm3": 3.87, "formation_energy_eV_per_atom": -3.139, "band_gap_eV": 3.73, "least_direct_gap_eV": 3.76, "magnetic_order": "antiferromagnetic", "net_spin_moment_μB_per_formula_unit": 0.0, "largest_atomic_spin_moment_μB": 2.42}, "measured": ["Measured at an unlisted temperature: a = 11.997 Å (Andrut and Wildner, Physics and Chemistry of Minerals, 2002; COD 9007149). The relaxed volume is 0.5% smaller. In the measured cell, the relaxed fractional coordinates put every atom within 0.01 Å of its measured place."], "notes_on_the_results": {"notes": ["Relaxed Ca₃Cr₂Si₃O₁₂: space group Ia-3d, 80 atoms in the primitive cell, 10.73 Å³ per atom, 3.87 g/cm³", "Neighbours: Ca has 8 O (4 at 2.35 and 4 at 2.49 Å). Cr has 6 O at 1.99 Å [CrO₆ octahedron]. Si has 4 O at 1.64 Å [SiO₄ tetrahedron, angles 102 to 113°]. O has 1 Si at 1.64 Å, 1 Cr at 1.99 Å (Si–O–Cr 134°) and 2 Ca at 2.35 and 2.49 Å. The shortest Ca–Si distance is 2.99 Å, Ca–Cr 3.35 Å, Cr–Si 3.35 Å, Ca–Ca 3.67 Å and Si–Si 3.67 Å.", "Formation energy: −3.139 eV per atom, from fcc Ca (space group Fm-3m), antiferromagnetic bcc Cr (space group Im-3m), Si (space group Fd-3m) and O₂ molecules.", "Magnetism: antiferromagnetic, with no net moment. Spins are opposed in all of the Cr–Cr pairs at 5.19 Å and in none at 5.99 Å. The spins form alternating (100) layers, 3.0 Å apart. The moments within atomic spheres, whose radii are about 0.4 of each atom's shortest bond and so grow with it, are Cr ±2.42 μB. A doubled cell would be over our limit of 80 atoms, so spins that are one cell apart were parallel in every start.", "This is the lowest state found from five collinear starts. On the structure relaxed from parallel spins, rougher runs with fewer k-points give the states these energies in meV per Cr, by the share of Cr–Cr pairs that are opposed: this order (all at 5.19 Å), −2.1; half at 5.19 Å, −0.4; parallel, 0; no moments, +3147. With the full k-points, and relaxed only where that promised a gain, this state lies 2.1 meV per Cr below parallel spins. Relaxing this order promised next to no gain, so its structure is the one to which the parallel start relaxed. In the list, the state at +3147 is a metal.", "Band gap (SCAN): 3.73 eV, indirect, from H to a point near k = (0.33, 0, 0). The least direct gap is 3.76 eV, at a point near k = (0.51, 0, 0). Here k is in the reciprocal axes of the conventional cell."]}, "run_times": {"this_calculation": ["The learned potential PET-OMat, first guess at the structure, which DFT may not use (80 atoms): 15 s on 4 vCPUs (Intel Xeon).", "VASP, SCAN single point, 7 runs (80 atoms, spin-polarised): from 21 min (2×2×2 k-mesh, light settings) to 51 min (3×3×3 k-mesh) on 16 vCPUs, summing to 3.9 h.", "VASP, SCAN single point (80 atoms, 2×2×2 k-mesh, light settings): 41 min on 4 vCPUs (Intel Xeon).", "The learned potential PET-OMat, finite-difference Hessian to precondition DFT's relaxation (80 atoms): 21 s on 4 vCPUs (AMD EPYC).", "VASP, SCAN relaxation (80 atoms, 2×2×2 k-mesh, spin-polarised, 3 steps): 70 min on 32 vCPUs (AMD EPYC).", "VASP, SCAN single point with band energies (80 atoms, 3×3×3 k-mesh, bands at 23 k-points, spin-polarised): 2.4 h on 32 vCPUs (AMD EPYC).", "Together these used 179 vCPU-hours."]}}